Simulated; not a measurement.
{"formula": "AgPbAsS3", "space_group": "P2_1/c", "property": "spin–orbit splittings at the band edges", "method": {"name": "r²SCAN with spin–orbit coupling", "program": "dft", "known_error": "In our tests on 11 semiconductors with no atom heavier than tellurium, r²SCAN's split-off energies were typically 5% under the measured ones (in Carrier and Wei, arXiv:cond-mat/0403409), while its gaps are usually too narrow, and its spin splittings have had only one test against measurement (Sakano et al., arXiv:1205.3005)."}, "notes": ["The bands, and so the gap, were made self-consistent with spin–orbit coupling, with no atom moved.", "The crystal has an inversion, which with time reversal keeps every level twofold, so no band's spins are split.", "Coordinates of k are in the reciprocal axes of the conventional cell.", "The remaining notes are on the crystal's structure and ground state.", "r²SCAN puts Cu's and Ag's filled d levels too high, so such a compound's gap is typically 0.6 to 1.1 eV too narrow, and can close.", "With spin–orbit coupling a gap in r²SCAN is usually too narrow, so it needn't be nearer the real one than the gap without."], "caution": "The crystal's structure or ground state is in some doubt; see the notes after the results.", "values": {"r²SCAN_gap_without_the_coupling_eV": 1.58, "r²SCAN_gap_with_the_coupling_eV": 1.37, "valence_top_at": "near k = (0.42, 0, −0.29)", "conduction_bottom_at": "near k = (0.46, 0, −0.25)", "valence_spin_splitting_meV": 0, "valence_spin_splitting_coefficient_α_eV_Å": 0, "conduction_spin_splitting_meV": 0, "conduction_spin_splitting_coefficient_α_eV_Å": 0}, "structure": {"cell": {"a": 6.045, "b": 12.667, "c": 7.417, "beta": 90.12}, "sites": [["Ag", "4e", 0.1931, 0.2367, 0.3909], ["Pb", "4e", 0.2581, 0.5877, 0.3393], ["As", "4e", 0.2729, 0.5937, 0.8488], ["S", "4e", 0.0958, 0.1277, 0.6556], ["S", "4e", 0.2794, 0.0497, 0.1636], ["S", "4e", 0.381, 0.7159, 0.6434]], "relaxed_in": "r²SCAN", "starting_structure": "a measured one from the Crystallography Open Database"}, "ground_state": {"method": "r²SCAN", "program": "dft", "energy_above_hull_meV_per_atom": 0, "magnetic_order": "none"}, "notes_on_the_results": {"notes": ["Without the coupling, neither edge is a threefold level that lies clear of the other bands, so no split-off energy is given.", "The remaining notes are on the crystal's structure and ground state.", "The ground state's band edges weren't searched for again with spin–orbit coupling, so its gap with that may be too wide."]}, "run_times": {"this_property": ["r²SCAN+SOC single point with band energies (24 atoms, 18 k-points, with a search for the band edges over many further k-points): 42 s on 16 vCPUs (AMD EPYC)."]}}